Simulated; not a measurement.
{"formula": "CaCrAl11", "space_group": "C2/m", "property": "plasma frequency and Fermi velocity", "method": {"name": "r²SCAN", "program": "The DFT code and BoltzTraP2 26.3.1", "known_error": "In our tests on 28 metals, its plasma frequencies missed the measured ones by 13% in the median and were mostly too high, most of all in the magnets Fe and FeSn, at 1.7 and 2.6 times the measured."}, "notes": ["BoltzTraP2 interpolated the bands from 7603 irreducible k-points. The sums over the Fermi surface are at 300 K, without spin–orbit coupling. The plasma frequency is Drude's, unscreened. All electrons are taken to have one mean free path λ, which isn't calculated. Correlations that make electrons heavier are left out.", "These are the figures of the magnetic order that is given, and can change much with that order.", "The remaining notes are on the crystal's structure and ground state.", "r²SCAN puts the magnetic metals Cr, Fe and Co too low in energy beside many of their compounds, so one that has been made can seem unstable, most of all where that element is among its competing phases.", "r²SCAN can give a metal moments that are too large, or that the real one lacks, and can choose the wrong order."], "structure": {"cell": {"a": 5.23, "b": 12.858, "c": 7.086, "beta": 111.58}, "sites": [["Ca", "2a", 0, 0, 0], ["Cr", "2d", 0, 0.5, 0.5], ["Al", "2c", 0, 0, 0.5], ["Al", "4e", 0.25, 0.25, 0], ["Al", "8j", 0.1062, 0.3908, 0.2253], ["Al", "8j", 0.1921, 0.1734, 0.3602]], "relaxed_in": "r²SCAN", "starting_structure": "a calculated one from the Alexandria database"}, "values": {"plasma_frequency_eV": 3.74, "rms_fermi_velocity_1e5_m_per_s": 5.03, "resistivity_times_mean_free_path_1e-16_ohm_m2": 19.3, "lowest_plasma_frequency_eV": 2.89, "highest_plasma_frequency_eV": 4.47, "resistivity_times_mean_free_path_along_best_axis_1e-16_ohm_m2": 14.7, "resistivity_times_mean_free_path_along_worst_axis_1e-16_ohm_m2": 28.0}, "ground_state": {"method": "r²SCAN", "program": "dft", "energy_above_hull_meV_per_atom": 30, "magnetic_order": "antiferromagnetic"}, "notes_on_the_results": {"notes": ["The plasma frequency is 4.47 eV along a, 3.68 normal to the ab plane and 2.89 along b, with a root mean square of 3.74. On their own k-mesh, these sums have 0.36 states per eV and atom at the Fermi level.", "The resistivity times λ is 14.7 × 10⁻¹⁶ Ω m² at 5° from a, 19.2 at 5° from the normal to the ab plane and 28.0 along b, with a harmonic mean of 19.3."]}, "run_times": {"this_property": ["r²SCAN single point with band energies, 28 runs (26 atoms, 192 k-points, spin-polarised): from 31 s (bands at 53 k-points) to 93 s (bands at 527 k-points) on 16 vCPUs (AMD EPYC), summing to 34 min.", "BoltzTraP2, band interpolation and Boltzmann transport, 5 runs (26 atoms, 24 bands): from 3 s (53 irreducible k-points) to 44 s (2,636 irreducible k-points) on 4 vCPUs (AMD EPYC), summing to 66 s.", "BoltzTraP2, band interpolation and Boltzmann transport (26 atoms, 24 bands, 7,603 irreducible k-points): 4.0 min on 32 vCPUs (AMD EPYC).", "Together these used 11 vCPU-hours."]}}